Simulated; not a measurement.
{"formula": "SrAgAsO4", "space_group": "Cmcm", "property": "point defect", "of": {"defect": "interstitial H"}, "method": {"name": "r²SCAN supercell at one k-point, searched from several starting structures in PBEsol, corrected for its size, and set against HSE06's band edges", "program": "VASP 6.6.1, with our DFT code for the band edges and the permittivity, and pydefect 0.10.1 for the correction", "known_error": "Hydrogen's levels were 0.07 eV from measured ones on average in eight semiconductors, though in wide gaps it came out deep where a shallow state is also seen; formation energies were 0.5 eV off for Schottky and Frenkel pairs, nearly all in halides, and a like calculation of neutral oxygen vacancies was 0.8 eV off."}, "notes": ["Charges from +1 to −1 were calculated, in a supercell of 84 atoms whose images lie 9.7 Å apart. There, at one mean-value k-point, away from Γ, VASP relaxed 13 defect structures with PBEsol, and then, with r²SCAN, the best at each charge that the defect held. A relaxation stops, often at its first step in the second functional, once it is predicted to gain under 4 meV more in the first or 8 meV in the second, and that gain is counted. One that runs out of steps may have up to 50 meV left. The size correction (after Kumagai and Oba) uses a static permittivity of 7.4 to 13.7 by axis.", "Only its likeliest places were calculated, so a lower one may have been missed. Only the nearest neighbours are listed, so longer bonds may be left out. HSE06 often makes so wide a gap too narrow, by a few tenths of an eV or, in the widest, by over 2 eV, so levels may lie further from one edge or both than is given, and one just inside the true gap may be missed. The edges' error also passes into the formation energies of charged states, and of those with a shallow or localised carrier.", "The remaining notes are on the crystal's structure and ground state.", "r²SCAN puts Cu's and Ag's filled d levels too high, so such a compound's gap is typically 0.8 to 1.5 eV too narrow, and can close."], "caution": "Some of these results are doubtful; see the notes after them.", "values": {"host_band_gap_eV": 3.12, "stable_charges": [1, -1], "transition_levels": [{"charges": "+1/-1", "above_valence_band_eV": 2.77, "below_conduction_band_eV": 0.35}], "formation_energy_with_fermi_level_at_valence_band_top_eV": {"+1": -0.72, "-1": 4.82}, "formation_energy_with_fermi_level_in_mid_gap_eV": 0.84, "growth_for_these_energies": {"chemical_potentials_from_elements_at_0_K_eV": {"H": -1.45}, "in_equilibrium_with": ["the phases into which the crystal would decompose, in its place", "elemental Ag", "solid Sr₃(AsO₄)₂ from the Materials Project", "solid Ag₃AsO₄ (structure by analogy)", "solid SrAs₂O₆ from the Materials Project", "solid Sr₅HAs₅O₁₈ from the Materials Project"]}}, "structure": {"cell": {"a": 6.1, "b": 9.677, "c": 7.206}, "sites": [["Ag", "4c", 0, 0.3146, 0.25], ["Sr", "4a", 0, 0, 0], ["As", "4c", 0, 0.647, 0.25], ["O", "8f", 0, 0.2521, 0.5593], ["O", "8g", 0.2231, 0.541, 0.25]], "relaxed_in": "r²SCAN", "starting_structure": "a calculated one, made by putting other elements into a structure from the Materials Project or the Crystallography Open Database and relaxing it with the learned potential PET-OMat"}, "ground_state": {"method": "r²SCAN", "program": "our DFT code", "energy_above_hull_meV_per_atom": 37, "magnetic_order": "none"}, "notes_on_the_results": {"notes": ["Aligned by the mean electrostatic potential, HSE06's valence-band top lies 0.83 eV below r²SCAN's, and its conduction-band bottom 0.41 eV above r²SCAN's, whose gap is 1.88 eV with the supercell's settings. Unless it is said below, a deep level stays put while those edges move, so its depth changes by that edge's shift.", "The level (+1/−1) takes more than one electron at once (negative U), and there the charge 0 lies 0.30 eV higher by a hydrogen-like estimate.", "At a charge of +1, it has 1 O at 1.09 Å. At a charge of −1, it has 1 Ag at 1.60 Å, and one O atom has moved 1.3 Å away from it.", "By these energies the crystal can't form from O₂ at 1000 K and 1 bar (−1.10 eV for O), so, of the growths that its competing phases allow, the one that needs the least of that gas is taken, whether or not it is the best. These energies put the crystal 37 meV per atom above its competing phases of other formulas, so it is taken as level with them, which narrows the chemical potentials' range or fixes them. From H₂ gas at 1000 K and 1 bar, whatever else that would form, H⁺ costs −1.47 eV with the Fermi level at the valence-band top.", "Steam and hydrogen's other gaseous compounds are counted only as solids at 0 K, so in a crystal that hydrogen reduces easily the true formation energy is higher. With the Fermi level less than 0.72 eV above the valence-band top its energy is below zero, so it would form until it had pushed the Fermi level back."]}, "run_times": {"this_property": ["Our DFT code, r²SCAN single point (14 atoms, 48 k-points): 7 s on 4 vCPUs (Intel Xeon).", "Our DFT code, HSE06 single point with band energies (14 atoms, 48 k-points, bands at 3 k-points): 52 s on 16 vCPUs (AMD EPYC).", "Our DFT code, r²SCAN single point with band energies (14 atoms, 90 k-points, bands at 4 k-points): 12 s on 4 vCPUs (Intel Xeon).", "Our DFT code, r²SCAN DFPT Γ-point phonons, permittivity and Born charges with their ground state (14 atoms, 72 k-points, further k-points of its own for the field's response): 6.0 min on 4 vCPUs (AMD EPYC 7R43).", "pydefect, finite-size charge corrections, 13 runs: 2 to 3 s each on 4 vCPUs, summing to 30 s.", "Its runs, timed or not, include those on the perfect crystal, and any on an element, but not those behind its hull of competing phases."]}}